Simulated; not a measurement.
{"formula": "K2SrCuCl5", "space_group": "Cmc2_1", "property": "relaxed structure and formation energy", "method": {"name": "r²SCAN+rVV10", "program": "dft"}, "notes": ["A learned potential took the relaxation's first steps, and DFT finished it. No distortion of lower symmetry was looked for, except any that an order of spins or orbitals brings, so the crystal may be unstable against one.", "The hull is built from a list of measured and predicted phases of these elements, in the same method. Most of those were relaxed by a learned potential and then loosely by DFT, which in a few left the potential's cell as it was.", "In our tests the cohesive energies of 22 transition metals missed by 0.4 eV per atom on average, and a compound carries its elements' errors in proportion.", "A label such as K1 counts that element's sites, in the structure's order.", "The formation energy is relative to bcc K, fcc Sr (ferromagnetic in r²SCAN+rVV10, unlike the real metal; the moments lower that metal by about 8 meV per Sr atom), fcc Cu and Cl₂ molecules.", "Our list of phases has no other structure of this formula, so none was compared.", "r²SCAN binds monovalent Cu in halides too weakly against divalent Cu and the metal, by 0.3 to 0.5 eV for each Cu atom in our tests against measurement. So it makes the real CuCl, CuBr and CuI unstable, and halides with less Cu too stable.", "r²SCAN+rVV10 puts Cu's and Ag's filled d levels too high, so such a compound's gap is typically 1 to 2 eV too narrow, and can close."], "values": {"formation_energy_eV_per_atom": -2.111, "energy_above_hull_meV_per_atom": 33, "cohesive_energy_eV_per_atom": 3.72, "band_gap_eV": 2.66, "gap_is_direct": true, "least_direct_gap_eV": 2.66, "density_g_per_cm3": 2.84, "volume_Å3_per_atom": 26.38, "magnetic_order": "none", "dimensions_of_bonding": 3, "is_polar": true, "nearest_neighbours_Å": {"Cu–Cl": 2.27, "Sr–Cl": 2.82, "K–Cl": 3.09}, "neighbours": {"K1 and K2": "8 Cl at 3.09 to 3.55 Å", "Sr": "6 Cl at 2.82 to 2.90 Å [SrCl₆ octahedron, angles 82 to 100°]", "Cu": "4 Cl (1 at 2.27, 2 at 2.35 and 1 at 2.48 Å) [CuCl₄ tetrahedron, angles 101 to 124°]", "Cl1": "2 Cu at 2.35 Å (124° apart), 1 Sr at 2.89 Å and 2 K at 3.38 and 3.40 Å", "Cl2": "2 Sr at 2.87 Å (93° apart) and 3 K (2 at 3.27 and 1 at 3.33 Å)", "Cl3": "1 Cu at 2.48 Å, 2 Sr at 2.90 Å and 3 K (2 at 3.42 and 1 at 3.55 Å)", "Cl4": "1 Sr at 2.82 Å and 4 K (2 at 3.09 and 2 at 3.12 Å)", "Cl5": "1 Cu at 2.27 Å and 4 K at 3.09 Å"}, "shortest_distances_of_other_pairs_Å": {"Sr–Cu": 3.59, "K–Cu": 3.77}, "lowest_mixture_of_other_formulas": [{"formula": "KSr2Cl5", "space_group": "P2_1/c", "share_of_atoms": 0.444, "formation_energy_eV_per_atom": -2.785, "structure_is_from": "the Materials Project"}, {"formula": "K2Cu2Cl5", "space_group": "Ima2", "share_of_atoms": 0.333, "formation_energy_eV_per_atom": -1.447, "structure_is_from": "Alexandria"}, {"formula": "KCl", "space_group": "Fm-3m", "share_of_atoms": 0.185, "formation_energy_eV_per_atom": -2.288, "structure_is_from": "the Materials Project"}, {"formula": "Cu", "share_of_atoms": 0.037}], "energy_above_that_mixture_meV_per_atom": 33}, "structure": {"cell": {"a": 4.144, "b": 17.833, "c": 12.85}, "sites": [["K", "4a", 0, 0.109, 0], ["K", "4a", 0, 0.1217, 0.344], ["Sr", "4a", 0, 0.1892, 0.656], ["Cu", "4a", 0, 0.4546, 0.2659], ["Cl", "4a", 0, 0.0284, 0.6831], ["Cl", "4a", 0, 0.2955, 0.0034], ["Cl", "4a", 0, 0.3197, 0.3131], ["Cl", "4a", 0, 0.3468, 0.6713], ["Cl", "4a", 0, 0.4923, 0.9264]], "relaxed_in": "r²SCAN+rVV10", "before_relaxation": {"source": "a calculated one from the Alexandria database", "space_group": "Cmc2_1", "cell": {"a": 4.21, "b": 18.526, "c": 13.341}, "sites": [["K", "4a", 0, 0.1072, 0], ["K", "4a", 0, 0.1186, 0.3396], ["Sr", "4a", 0, 0.1921, 0.6531], ["Cu", "4a", 0, 0.45, 0.2605], ["Cl", "4a", 0, 0.0354, 0.6795], ["Cl", "4a", 0, 0.2989, 0.0048], ["Cl", "4a", 0, 0.3174, 0.304], ["Cl", "4a", 0, 0.3457, 0.6675], ["Cl", "4a", 0, 0.4965, 0.9144]]}}, "notes_on_the_results": {"notes": ["Through its 6 Cl, Sr shares edges with 2 Sr and 2 Cu. Through its 4 Cl, Cu shares edges with 2 Sr, and corners with 2 Cu (Cu–Cl–Cu 124°). That count leaves out K.", "No moments survive from a start with parallel spins.", "The band gap is direct, at Γ. The valence bands are as high at the zone-boundary point k = (0, 1, 0), to within 0.01 eV. Here k is in the reciprocal axes of the conventional cell."], "on_the_method": {"known_error": "On compounds with a large volume per atom in our tests, it missed measured formation enthalpies by 0.06 eV per atom and volumes by 1.7% on average. Its competing phases and elements may have used any of our builds. Put on one zero, their energies agreed within 0.13 meV per atom in nine of ten, but about one magnetic run in fifty ended in another state."}}, "run_times": {"relaxation_and_ground_state": ["The learned potential PET-MAD, first guess at the structure, which DFT may not use (18 atoms): 14 s on 4 vCPUs (AMD EPYC).", "r²SCAN+rVV10 single point (18 atoms, 20 k-points, spin-polarised): 37 s on 4 vCPUs (Intel Xeon).", "r²SCAN+rVV10 single point (18 atoms, 120 k-points): 14 s on 16 vCPUs (Intel Xeon).", "r²SCAN+rVV10 relaxation (18 atoms, 20 k-points, 5 steps): 24 s on 16 vCPUs (Intel Xeon).", "r²SCAN+rVV10 single point with band energies (18 atoms, 24 k-points, bands at 48 k-points): 25 s on 16 vCPUs (Intel Xeon).", "r²SCAN+rVV10 single point with band energies (18 atoms, 24 k-points, bands at 8 k-points): 29 s on 4 vCPUs (Intel Xeon).", "Together these used 22 vCPU-minutes."]}}